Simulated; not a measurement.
{"formula": "La4SbTe2S", "space_group": "P2/m", "property": "Mössbauer parameters", "of": {"nucleus": "121Sb"}, "method": {"name": "r²SCAN+rVV10", "program": "dft", "known_error": "In our tests its isomer shifts missed 16 measured ones by 0.5 mm/s on average, and its quadrupole couplings missed 83 measured ones of various elements, three of them Sb's, by 10% in the median."}, "notes": ["The parameters are for atoms at rest. Velocities are for the γ ray of 37.13 keV. The coupling is eQVzz, for the ground level's tabulated quadrupole moment Q of −543 mb (Stone, IAEA, INDC(NDS)-0833, 2021).", "The isomer shift is against InSb, from the density at the nucleus by a straight line that is fitted to the measured shifts of 16 sites. In our tests that line put InSb itself at +0.47 mm/s, and not at zero. How well it ranks similar crystals hasn't been tested.", "Spin–orbit coupling is left out, which can move the gradients at and beside Sb and Te. In our tests it moved some heavy elements' by next to nothing, and Bi's in Bi₂Se₃ by over half."], "caution": "Some of these results are doubtful; see the notes after them.", "structure": {"cell": {"a": 7.737, "b": 4.446, "c": 7.848, "beta": 108.97}, "sites": [["La", "2m", 0.2741, 0, 0.7785], ["La", "2n", 0.2597, 0.5, 0.2318], ["Sb", "1a", 0, 0, 0], ["Te", "1f", 0, 0.5, 0.5], ["Te", "1g", 0.5, 0, 0.5], ["S", "1e", 0.5, 0.5, 0]], "relaxed_in": "r²SCAN+rVV10", "starting_structure": "a calculated one from the Alexandria database"}, "values": {"sites": {"Sb": {"isomer_shift_mm_per_s": 1.16, "quadrupole_coupling_mm_per_s": -0.39, "Vzz_1e21_V_per_m2": 0.88, "asymmetry": 0.66, "Vzz_axis": "at 48° to its shortest bond (to La)"}}}, "ground_state": {"method": "r²SCAN+rVV10", "program": "dft", "energy_above_hull_meV_per_atom": 38, "magnetic_order": "none"}, "notes_on_the_results": {"notes": ["At Sb, a coarser mesh of k-points changes the quadrupole coupling by 0.04 mm/s.", "By Löwdin's projections, Sb's valence shell holds 1.49 s and 3.84 p electrons, of which the p orbital along the axis of Vzz holds 1.29 electrons, and the two across it 1.27 each on average. These counts move charge from anions to cations, so they compare only between sites with like neighbours, and to about 0.03 electron. In our tests an imbalance of under 0.2 electron followed the gradient poorly. In a few test crystals an s electron was worth about −19 mm/s of shift, and a p electron +1."]}, "run_times": {"this_property": ["r²SCAN+rVV10 single point with electric field gradients, 2 runs (8 atoms): 20 s (686 k-points) and 39 s (1,458 k-points) on 16 vCPUs (AMD EPYC).", "r²SCAN+rVV10 single point (8 atoms, 336 k-points): 14 s on 16 vCPUs (AMD EPYC).", "Together these used 19 vCPU-minutes."]}}